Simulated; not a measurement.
{"formula": "Mo3B2", "space_group": "P4/mbm", "property": "relaxed structure and formation energy", "method": {"name": "r²SCAN", "program": "dft", "known_error": "On alloys and other crystals with few anions or none in our tests, it missed measured formation enthalpies by 0.05 eV per atom and volumes by 1.5% on average."}, "notes": ["A learned potential took the relaxation's first steps, and DFT finished it. No distortion of lower symmetry was looked for, except any that an order of spins or orbitals brings, so the crystal may be unstable against one.", "The hull is built from a list of measured and predicted phases of these elements, in the same method. Most of those were relaxed by a learned potential and then loosely by DFT, which in a few left the potential's cell as it was.", "In our tests the cohesive energies of 22 transition metals missed by 0.4 eV per atom on average, and a compound carries its elements' errors in proportion.", "The states at the Fermi level are averaged over about 0.1 eV.", "A label such as Mo1 counts that element's sites, in the structure's order.", "The formation energy is relative to bcc Mo and α-rhombohedral B.", "Our list of phases has no other structure of this formula, so none was compared."], "structure": {"cell": {"a": 6.01, "c": 3.145}, "sites": [["Mo", "2a", 0, 0, 0], ["Mo", "4h", 0.1729, 0.6729, 0.5], ["B", "4g", 0.3877, 0.8877, 0]], "relaxed_in": "r²SCAN", "before_relaxation": {"source": "a calculated one from the Materials Project", "space_group": "P4/mbm", "cell": {"a": 6.01, "c": 3.153}, "sites": [["Mo", "2a", 0, 0, 0], ["Mo", "4h", 0.1726, 0.6726, 0.5], ["B", "4g", 0.3872, 0.8872, 0]]}}, "values": {"formation_energy_eV_per_atom": -0.399, "energy_above_hull_meV_per_atom": 21, "cohesive_energy_eV_per_atom": 6.25, "band_gap_eV": 0.0, "states_at_fermi_level_per_eV_per_atom": 0.47, "unenhanced_sommerfeld_coefficient_mJ_per_K2_per_mol_of_atoms": 1.1, "density_g_per_cm3": 9.05, "volume_Å3_per_atom": 11.36, "magnetic_order": "none", "dimensions_of_bonding": 3, "is_polar": false, "nearest_neighbours_Å": {"B–B": 1.91, "Mo–B": 2.35}, "neighbours": {"Mo1": "4 B at 2.43 Å and 10 Mo (8 at 2.72 and 2 at 3.15 Å)", "Mo2": "6 B (4 at 2.35 and 2 at 2.41 Å) and 11 Mo at 2.72 to 3.15 Å", "B": "1 B at 1.91 Å and 8 Mo (4 at 2.35, 2 at 2.41 and 2 at 2.43 Å)"}, "lowest_mixture_of_other_formulas": [{"formula": "MoB", "space_group": "I4_1/amd", "share_of_atoms": 0.8, "formation_energy_eV_per_atom": -0.525, "structure_is_from": "the Materials Project"}, {"formula": "Mo", "share_of_atoms": 0.2}], "energy_above_that_mixture_meV_per_atom": 21}, "measured": ["Measured: density 9 g/cm³ (tetragonal).", "Measured: density 9.07 g/cm³ (tetragonal, theoretical density).", "Measured: density 9.08 g/cm³ (X-ray density from lattice constants)."], "notes_on_the_results": {"notes": ["The relaxed crystal is itself among the listed phases, one from the Materials Project, and the Materials Project or the COD lists a sample in its space group.", "No lower state came from starting with parallel spins."]}, "run_times": {"relaxation_and_ground_state": ["r²SCAN single point, 5 runs (10 atoms): from 3 s (300 k-points, light settings) to 18 s (72 k-points, spin-polarised) on 4 vCPUs (AMD EPYC), summing to 58 s.", "r²SCAN relaxation (10 atoms, 350 k-points, 6 steps): 28 s on 4 vCPUs (AMD EPYC).", "r²SCAN single point with band energies (10 atoms, 400 k-points, bands at 198 k-points): 4 s on 16 vCPUs (AMD EPYC).", "Together these used 6.8 vCPU-minutes."]}}